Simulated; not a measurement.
{"material": "amorphous Zn₅₃Si₂₈W₁₉ oxide", "family": "amorphous oxide semiconductors", "design": {"base": "Zn", "second": "Si", "second_percent": 28, "third": "W", "third_percent": 19, "fourth": null, "fourth_percent": 0}, "nominal_atomic_percent": {"O": 62.41, "Si": 10.53, "W": 7.14, "Zn": 19.92}, "method": "The learned potential PET-MAD-S 1.6 cooled 6 melts of about 98 atoms (starting temperature 3100 to 4000 K) at 69 to 88 K/ps, with its pressure corrected to DFT's, to 45% of their starting temperature, and then to 300 K in a few ps. r²SCAN+rVV10 then relaxed each glass's atoms and volume at 0 K. Springs kept the hot anions from pairing. So fast a quench leaves more disorder than a real glass has, and the composition may really crystallise or unmix. VASP then calculated the cells in r²SCAN+rVV10 at one k-point, without spin. A cell counts as relaxed if no force is over 0.15 eV/Å. A learned potential proposes how the ions follow a strain or a field, and directions in which it slides are pinned. That can leave one cell's modulus a fifth too high. The moduli are Voigt's averages, an upper bound. Neighbours are counted within 1.32 times the cation's usual distance to its three nearest anions, and their means are over the cations. The mean bond length averages each kind of bond's median. The formation energy is from the elements' crystals and molecules, whose runs had their own cutoff and k-meshes, with no correction. The electrons' responses are plain r²SCAN's. The spectrum is of independent electrons on a finer mesh, with the empty bands raised by HSE06's shift. Tauc's line is fitted where α is 30,000 to 200,000 per cm, and no gap is given where it ends well below the cells' lowest transitions. The index is at 633 nm, from ε∞ in a finite field, with that spectrum's dispersion.", "check_against_measurements": {"summary": "Against measurements on dense films and bulk glasses of oxides and oxynitrides, this method's mean error, and its root-mean-square error in a change, were: density 1% low and 5% (45 cases); Young's modulus 18% low and 21% (29 cases); index 1% high and 3% (34 cases); dielectric constant κ 3% low and 37% (76 cases); Tauc gap 13% low and 23% (31 cases, and 1 with no value). Over amorphous materials of all sorts, they were 1% high and 2% for 50 bond lengths, and 1% high and 13% for 53 coordination numbers. No formation energy or thermal conductivity was compared.", "properties": {"density": {"bar": "met", "least_change_taken_as_resolved": "12%"}, "Young's modulus": {"bar": "missed, with an error in a change of 21% (23% among films), against a bar of 11% and 64% for predicting no change", "least_change_taken_as_resolved": "26%"}, "refractive index": {"bar": "missed, with an error in a change of 4.1% among films, against a bar of 3.5% and 19% for predicting no change", "least_change_taken_as_resolved": "7%"}, "dielectric constant κ": {"bar": "missed, with an error in a change of 37% (45% among films), against a bar of 15% and 90% for predicting no change", "least_change_taken_as_resolved": "57%"}, "mean bond length": {"bar": "missed, with an error in a change of 2.7% among films, against a bar of 2% and 22% for predicting no change", "least_change_taken_as_resolved": "4%"}, "mean coordination number": {"bar": "missed, with an error in a change of 13% (15% among films), against a bar of 10% and 69% for predicting no change", "least_change_taken_as_resolved": "17%"}}}, "density_g_per_cm3": {"mean": 4.857, "standard_error": 0.059, "cells": 6}, "youngs_modulus_gpa": {"mean": 62.511, "standard_error": 3.535, "cells": 6}, "refractive_index": {"mean": 1.792, "standard_error": 0.011, "cells": 4}, "static_dielectric_constant": {"mean": 8.691, "standard_error": 0.419, "cells": 4}, "tauc_gap_ev": {"mean": 4.391, "standard_error": 0.111, "cells": 4}, "mean_coordination": {"mean": 4.315, "standard_error": 0.047, "cells": 6}, "mean_bond_length_angstrom": {"mean": 1.86, "standard_error": 0.006, "cells": 6}, "formation_energy_ev_per_atom": {"mean": -2.198, "standard_error": 0.005, "cells": 6}, "reuss_lower_bound_on_youngs_modulus_gpa": 54.626, "neighbours": {"O": {"Si": {"number": 0.674, "median_distance_angstrom": 1.628}, "W": {"number": 0.552, "median_distance_angstrom": 1.828}, "Zn": {"number": 1.378, "median_distance_angstrom": 1.986}}, "Si": {"O": {"number": 4.0, "median_distance_angstrom": 1.628}}, "W": {"O": {"number": 4.833, "median_distance_angstrom": 1.828}}, "Zn": {"O": {"number": 4.297, "median_distance_angstrom": 1.986}}}, "spectrum": {"note": "Near and below the gap it includes the defect states that so fast a quench leaves.", "photon_energy_ev": [3.4, 3.9, 4.4, 4.9, 5.4, 5.9, 6.4, 6.9, 7.4], "epsilon_2": [0.0, 0.0, 0.027, 0.293, 0.902, 1.742, 2.342, 2.479, 2.221]}, "notes_on_the_results": {"remarks": ["HSE06's highest filled and lowest empty levels at Γ, which may be a defect's, lie 4.31, 4.52, 4.27, 4.33 eV apart in the cells. It puts the six levels on each side of the gap 1.22 eV further apart, on average, than r²SCAN does.", "Tauc's line is fitted to the cells' mean r²SCAN spectrum of independent electrons, raised by that much, where α is 30,000 to 200,000 cm⁻¹. α first reaches 10,000 cm⁻¹ at 4.55 eV and 100,000 cm⁻¹ at 5.35 eV.", "The cells' own indices are 1.798, 1.815, 1.792, 1.764, and those cells' mean density is 4.793 g/cm³."]}, "run_times": ["melt and quench on the learned potential PET-MAD-S 1.6 (with VASP's single points, to correct its pressure), 6 runs (96 to 101 atoms): 2,150 to 3,484 s each on 16 vCPUs (AMD EPYC, Intel Xeon).", "r²SCAN+rVV10 relaxation in VASP, 6 runs (96 to 101 atoms): 930 to 3,825 s each on 16 vCPUs (AMD EPYC, Intel Xeon).", "r²SCAN response to a field in VASP, 4 runs (96 to 101 atoms): 2,972 to 3,815 s each on 16 vCPUs (AMD EPYC).", "r²SCAN+rVV10 force constants in VASP, 4 runs (96 to 101 atoms): 1,142 to 2,319 s each on 16 vCPUs (AMD EPYC).", "r²SCAN+rVV10 elastic constants in VASP, 6 runs (96 to 101 atoms): 1,708 to 3,000 s each on 16 vCPUs (AMD EPYC, Intel Xeon).", "HSE06 levels in VASP, 4 runs (96 to 101 atoms): 231 to 332 s each on 16 vCPUs (AMD EPYC, Intel Xeon).", "r²SCAN optical spectrum in VASP, 4 runs (96 to 101 atoms): 1,275 to 2,354 s each on 16 vCPUs (AMD EPYC, Intel Xeon).", "r²SCAN response to a field in VASP (again, by damped steps, as the Born charges had missed their sum rule) (96 atoms): 3,813 s on 16 vCPUs (AMD EPYC)."]}